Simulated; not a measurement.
{"series": "Loss of OiPr from B(OiPr)ₙCl₃₋ₙ as a radical, in the gas", "what_changes": "the number of OiPr ligands, n", "about": "These values are gathered from the members' own records, and the series may have further members that aren't given here. A pair of members is compared in the methods that have both. The methods disagree on it if two put it in opposite orders, each by more than any stated margin, and it's otherwise too close to tell if one is within that margin. Signs are counted likewise. A percentage is null where the mean size is within the margin. Agreement between methods doesn't show that they're right.", "quantities": [{"quantity": "the reaction's enthalpy at 298 K, in kJ/mol", "methods_and_checks": ["Single points, in Gaussian bases, on PBE0-D3(BJ) structures, with shared vibrational and spin–orbit terms. CCSD(T) is in a triple-zeta basis, with MP2's correction to quadruple zeta. A member may never have been made. The check that follows covers only the members that are marked as within it. On 36 measured main-group bond enthalpies (nearly all to H, halogens or alkyls, and none of them to Ga or In), ωB97M-V is off by a mean of 10 kJ/mol (3.1%), and passes the marks that were set beforehand."], "members": [{"member": "BCl2(OiPr)", "ωB97M-V": 579.8, "PBE0-D3(BJ)": 552.1, "r²SCAN-D4": 538.5, "ωB97M(2)": 580.8, "CCSD(T)": 577.7}, {"member": "BCl(OiPr)2", "ωB97M-V": 571.0, "PBE0-D3(BJ)": 542.0, "r²SCAN-D4": 530.4, "ωB97M(2)": 570.1, "CCSD(T)": 570.1}, {"member": "B(OiPr)3", "ωB97M-V": 574.2, "PBE0-D3(BJ)": 542.4, "r²SCAN-D4": 533.0, "ωB97M(2)": 571.7, "CCSD(T)": 574.2}], "agreement": {"margin": 4.0, "all methods": {"on_each_member's_sign": {"agree": 3, "disagree": 0}, "on_each_pair's_order": {"agree": 1, "disagree": 0, "too_close_to_tell": 2}}, "PBE0-D3(BJ) against ωB97M-V": {"on_each_member's_sign": {"agree": 3, "disagree": 0}, "on_each_pair's_order": {"agree": 2, "disagree": 0, "too_close_to_tell": 1}, "mean_difference": -29.5, "mean_absolute_difference_as_percent_of_the_mean_size": 5.1, "mean_absolute_difference_in_changes_between_members_as_percent_of_their_mean_size": 46.6}, "r²SCAN-D4 against ωB97M-V": {"on_each_member's_sign": {"agree": 3, "disagree": 0}, "on_each_pair's_order": {"agree": 2, "disagree": 0, "too_close_to_tell": 1}, "mean_difference": -41.0, "mean_absolute_difference_as_percent_of_the_mean_size": 7.1, "mean_absolute_difference_in_changes_between_members_as_percent_of_their_mean_size": 8.0}, "ωB97M(2) against ωB97M-V": {"on_each_member's_sign": {"agree": 3, "disagree": 0}, "on_each_pair's_order": {"agree": 2, "disagree": 0, "too_close_to_tell": 1}, "mean_difference": -0.8, "mean_absolute_difference_as_percent_of_the_mean_size": 0.3, "mean_absolute_difference_in_changes_between_members_as_percent_of_their_mean_size": 39.8}, "CCSD(T) against ωB97M-V": {"on_each_member's_sign": {"agree": 3, "disagree": 0}, "on_each_pair's_order": {"agree": 1, "disagree": 0, "too_close_to_tell": 2}, "mean_difference": -1.0, "mean_absolute_difference_as_percent_of_the_mean_size": 0.2, "mean_absolute_difference_in_changes_between_members_as_percent_of_their_mean_size": 23.9}}}, {"quantity": "the length of the bond that breaks, in Å", "methods_and_checks": ["Relaxed in PBE0-D3(BJ), in the DFT code. On 33 measured gas-phase bond lengths, PBE0-D3(BJ) is off by a mean of 0.009 Å (0.5%), and passes the marks that were set beforehand."], "members": [{"member": "BCl2(OiPr)", "PBE0-D3(BJ)": 1.329}, {"member": "BCl(OiPr)2", "PBE0-D3(BJ)": 1.349}, {"member": "B(OiPr)3", "PBE0-D3(BJ)": 1.364}]}]}